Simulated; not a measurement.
{"material": "amorphous Si₈₆Y₁₄ oxide", "family": "silicate glasses and oxynitrides", "design": {"base": "Si", "second": "Y", "second_percent": 14, "third": null, "third_percent": 0, "fourth": null, "fourth_percent": 0, "nitrogen": 0}, "nominal_atomic_percent": {"O": 65.87, "Si": 29.35, "Y": 4.78}, "method": "One cell of this glass, which learned potentials quenched from the melt and DFT then relaxed. One cell's values scatter about the glass's. Springs kept the hot anions from pairing. So fast a quench leaves more disorder than a real glass has, and the composition may really crystallise or unmix. VASP then calculated the cells in r²SCAN+rVV10 at one k-point, without spin. A cell counts as relaxed if no force is over 0.15 eV/Å. A learned potential proposes how the ions follow a strain or a field, and directions in which it slides are pinned. That can leave one cell's modulus a fifth too high. The moduli are Voigt's averages, an upper bound. Neighbours are counted within 1.32 times the cation's usual distance to its three nearest anions, and their means are over the cations. The mean bond length averages each kind of bond's median. The formation energy is from the elements' crystals and molecules, whose runs had their own cutoff and k-meshes, with no correction. The electrons' responses are plain r²SCAN's. The spectrum is of independent electrons on a finer mesh, with the empty bands raised by HSE06's shift. Tauc's line is fitted where α is 30,000 to 200,000 per cm, and no gap is given where it ends well below the cells' lowest transitions. The index is at 633 nm, from ε∞ in a finite field, with that spectrum's dispersion.", "check_against_measurements": {"summary": "Against measurements on dense films and bulk glasses of oxides and oxynitrides, this method's mean error, and its root-mean-square error in a change, were: density 1% low and 5% (45 cases); Young's modulus 18% low and 21% (29 cases); index 1% high and 3% (34 cases); dielectric constant κ 3% low and 37% (76 cases); Tauc gap 13% low and 23% (31 cases, and 1 with no value). Over amorphous materials of all sorts, they were 1% high and 2% for 50 bond lengths, and 1% high and 13% for 53 coordination numbers. No formation energy or thermal conductivity was compared.", "properties": {"density": {"bar": "met", "least_change_taken_as_resolved": "12%"}, "Young's modulus": {"bar": "missed, with an error in a change of 21% (23% among films), against a bar of 11% and 64% for predicting no change", "least_change_taken_as_resolved": "26%"}, "refractive index": {"bar": "missed, with an error in a change of 4.1% among films, against a bar of 3.5% and 19% for predicting no change", "least_change_taken_as_resolved": "7%"}, "dielectric constant κ": {"bar": "missed, with an error in a change of 37% (45% among films), against a bar of 15% and 90% for predicting no change", "least_change_taken_as_resolved": "57%"}, "Tauc gap": {"bar": "missed, with an error in a change of 23%, against a bar of 9% and 39% for predicting no change", "least_change_taken_as_resolved": "26%"}, "mean bond length": {"bar": "missed, with an error in a change of 2.7% among films, against a bar of 2% and 22% for predicting no change", "least_change_taken_as_resolved": "4%"}, "mean coordination number": {"bar": "missed, with an error in a change of 13% (15% among films), against a bar of 10% and 69% for predicting no change", "least_change_taken_as_resolved": "17%"}}}, "atoms_in_the_cell": {"O": 64, "Si": 29, "Y": 4}, "density_g_per_cm3": 2.572, "youngs_modulus_gpa": 69.976, "mean_coordination": 4.273, "mean_bond_length_angstrom": 1.743, "formation_energy_ev_per_atom": -3.041, "static_dielectric_constant": 4.855, "refractive_index": 1.524, "tauc_gap_ev": 6.554, "bulk_modulus_gpa": 44.789, "shear_modulus_gpa": 28.225, "electronic_dielectric_constant": 2.294, "hse06_gap_between_levels_at_gamma_ev": 6.057, "failures": [], "structure_from_the_learned_potential": {"cubic_cell_side_angstrom": 11.234, "positions_angstrom": {"O": [[6.17, 11.021, 3.044], [8.813, 10.894, 3.117], [6.398, 4.377, 6.236], [7.61, 3.921, 8.507], [3.942, 0.321, 8.206], [1.738, 1.872, 7.507], [8.496, 3.733, 1.485], [1.438, 4.371, 6.699], [3.886, 4.481, 3.878], [8.405, 9.493, 8.53], [5.281, 7.504, 8.773], [2.309, 9.084, 3.06], [6.244, 0.345, 9.49], [1.658, 2.26, 1.07], [6.877, 6.793, 1.264], [10.799, 10.098, 7.222], [0.202, 5.726, 8.625], [8.642, 6.329, 8.038], [2.516, 1.018, 10.283], [10.155, 10.978, 0.731], [4.712, 6.099, 11.008], [6.739, 2.193, 2.566], [5.747, 2.299, 7.753], [7.361, 4.434, 3.789], [8.038, 6.356, 5.469], [4.618, 1.891, 4.073], [4.294, 10.186, 10.444], [3.804, 3.29, 6.276], [1.111, 8.076, 7.748], [7.494, 8.74, 2.648], [4.385, 6.514, 2.275], [11.012, 8.721, 9.931], [9.451, 4.964, 10.188], [10.27, 5.257, 6.275], [0.158, 10.693, 2.972], [6.829, 9.214, 0.121], [10.639, 3.319, 8.088], [1.895, 10.102, 9.119], [7.881, 0.806, 0.164], [0.783, 4.019, 10.491], [9.89, 0.35, 9.331], [5.932, 4.436, 1.54], [5.139, 4.804, 8.599], [5.654, 6.284, 4.556], [2.116, 10.92, 1.234], [6.982, 1.235, 5.067], [2.417, 4.833, 1.151], [10.05, 1.767, 2.451], [2.214, 7.696, 10.249], [10.076, 2.189, 11.105], [2.111, 2.58, 4.798], [4.224, 1.323, 1.089], [9.183, 8.07, 0.654], [3.191, 7.095, 4.603], [0.966, 8.554, 5.227], [9.978, 7.862, 6.354], [7.46, 9.909, 5.093], [8.693, 0.319, 6.906], [0.556, 8.736, 1.185], [7.031, 5.97, 9.997], [6.116, 10.949, 7.053], [1.193, 6.802, 2.995], [0.014, 6.485, 0.029], [11.071, 4.008, 1.597]], "Si": [[3.671, 3.074, 4.648], [2.179, 2.951, 6.442], [7.616, 8.216, 1.109], [10.097, 0.164, 2.323], [8.223, 5.259, 9.176], [6.872, 5.346, 5.038], [1.279, 3.814, 0.869], [6.071, 1.312, 3.728], [11.031, 5.308, 10.119], [7.49, 10.084, 3.49], [2.716, 1.097, 0.7], [9.35, 0.7, 10.886], [5.46, 6.124, 9.516], [10.71, 8.069, 0.14], [4.209, 6.073, 3.889], [1.275, 9.897, 2.122], [1.325, 8.574, 9.279], [5.514, 5.948, 1.184], [1.813, 7.808, 4.043], [3.215, 10.927, 9.52], [6.159, 3.849, 7.749], [9.889, 2.947, 1.359], [0.123, 8.662, 6.618], [0.011, 4.623, 7.397], [7.145, 3.742, 2.353], [7.369, 11.229, 6.053], [9.437, 10.571, 8.006], [5.49, 0.785, 8.158], [9.234, 6.462, 6.537]], "Y": [[6.368, 9.293, 9.16], [0.494, 1.933, 9.189], [5.871, 0.109, 0.453], [2.305, 6.919, 1.051]]}}, "structure_relaxed_by_dft": {"cubic_cell_side_angstrom": 11.23, "positions_angstrom": {"O": [[6.151, 11.005, 3.048], [8.787, 10.903, 3.094], [6.413, 4.382, 6.24], [7.609, 3.915, 8.52], [3.939, 0.323, 8.205], [1.731, 1.847, 7.498], [8.491, 3.741, 1.475], [1.462, 4.359, 6.717], [3.882, 4.494, 3.893], [8.394, 9.484, 8.521], [5.246, 7.501, 8.76], [2.311, 9.088, 3.053], [6.243, 0.336, 9.483], [1.661, 2.26, 1.087], [6.864, 6.781, 1.255], [10.794, 10.104, 7.228], [0.213, 5.732, 8.628], [8.647, 6.315, 8.02], [2.527, 1.036, 10.285], [10.145, 10.98, 0.727], [4.704, 6.089, 11.002], [6.748, 2.178, 2.553], [5.752, 2.293, 7.739], [7.343, 4.418, 3.783], [8.063, 6.343, 5.446], [4.621, 1.904, 4.058], [4.289, 10.185, 10.442], [3.808, 3.269, 6.276], [1.119, 8.088, 7.752], [7.484, 8.732, 2.642], [4.383, 6.51, 2.28], [11.0, 8.714, 9.933], [9.448, 4.976, 10.188], [10.3, 5.259, 6.272], [0.148, 10.692, 2.979], [6.821, 9.203, 0.109], [10.649, 3.326, 8.105], [1.876, 10.118, 9.133], [7.872, 0.825, 0.17], [0.785, 4.012, 10.49], [9.875, 0.348, 9.327], [5.919, 4.422, 1.532], [5.138, 4.788, 8.603], [5.662, 6.288, 4.564], [2.084, 10.913, 1.208], [6.977, 1.234, 5.06], [2.426, 4.834, 1.144], [10.047, 1.778, 2.449], [2.217, 7.712, 10.258], [10.075, 2.195, 11.099], [2.107, 2.583, 4.789], [4.223, 1.294, 1.117], [9.171, 8.056, 0.654], [3.209, 7.119, 4.615], [0.975, 8.56, 5.23], [9.985, 7.865, 6.358], [7.471, 9.901, 5.09], [8.684, 0.322, 6.906], [0.539, 8.729, 1.199], [7.023, 5.992, 9.974], [6.11, 10.941, 7.041], [1.214, 6.794, 3.008], [0.021, 6.481, 0.035], [11.07, 4.017, 1.593]], "Si": [[3.669, 3.075, 4.644], [2.181, 2.93, 6.438], [7.606, 8.205, 1.104], [10.087, 0.173, 2.322], [8.221, 5.263, 9.173], [6.881, 5.342, 5.032], [1.284, 3.813, 0.87], [6.067, 1.307, 3.716], [11.033, 5.305, 10.121], [7.48, 10.075, 3.485], [2.714, 1.094, 0.71], [9.338, 0.707, 10.882], [5.443, 6.122, 9.505], [10.7, 8.059, 0.149], [4.215, 6.084, 3.899], [1.263, 9.896, 2.123], [1.319, 8.584, 9.286], [5.501, 5.936, 1.183], [1.825, 7.817, 4.05], [3.209, 10.933, 9.521], [6.165, 3.842, 7.747], [9.886, 2.957, 1.355], [0.131, 8.672, 6.619], [0.033, 4.625, 7.404], [7.139, 3.732, 2.341], [7.366, 11.224, 6.045], [9.426, 10.569, 8.007], [5.491, 0.78, 8.149], [9.25, 6.457, 6.522]], "Y": [[6.354, 9.271, 9.14], [0.498, 1.917, 9.188], [5.875, 0.099, 0.45], [2.302, 6.921, 1.054]]}}, "run_times": ["melt and quench on the learned potential PET-MAD-S 1.6 (with VASP's single points, to correct its pressure), 6 runs (97 to 102 atoms): 2,864 to 11,192 s each on 4 vCPUs (AMD EPYC, Intel Xeon).", "r²SCAN+rVV10 relaxation in VASP, 6 runs (97 to 102 atoms): 218 to 645 s each on 16 vCPUs (AMD EPYC, Intel Xeon).", "r²SCAN response to a field in VASP, 4 runs (97 to 102 atoms): 1,168 to 2,360 s each on 16 vCPUs (AMD EPYC).", "r²SCAN+rVV10 force constants in VASP, 4 runs (97 to 102 atoms): 379 to 836 s each on 16 vCPUs (AMD EPYC, Intel Xeon).", "r²SCAN+rVV10 elastic constants in VASP, 4 runs (97 to 102 atoms): 851 to 1,527 s each on 16 vCPUs (AMD EPYC).", "HSE06 levels in VASP, 4 runs (97 to 102 atoms): 169 to 250 s each on 16 vCPUs (AMD EPYC).", "r²SCAN optical spectrum in VASP, 4 runs (97 to 102 atoms): 619 to 1,122 s each on 16 vCPUs (AMD EPYC).", "r²SCAN+rVV10 elastic constants in VASP, with no result, 2 runs: 650 to 735 s each on 16 vCPUs (Intel Xeon)."]}